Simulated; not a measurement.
{"formula": "TlAgBeF4", "space_group": "P2_1/m", "property": "spin–orbit splittings at the band edges", "method": {"name": "r²SCAN with spin–orbit coupling", "program": "dft", "known_error": "In our tests on 11 semiconductors with no atom heavier than tellurium, r²SCAN's split-off energies were typically 5% under the measured ones (in Carrier and Wei, arXiv:cond-mat/0403409), while its gaps are usually too narrow, and its spin splittings have had only one test against measurement (Sakano et al., arXiv:1205.3005)."}, "notes": ["The bands, and so the gap, were made self-consistent with spin–orbit coupling, with no atom moved.", "The crystal has an inversion, which with time reversal keeps every level twofold, so no band's spins are split.", "Coordinates of k are in the reciprocal axes of the conventional cell.", "The remaining notes are on the crystal's structure and ground state.", "r²SCAN puts Cu's and Ag's filled d levels too high, so such a compound's gap is typically 1 to 2 eV too narrow, and can close."], "values": {"r²SCAN_gap_without_the_coupling_eV": 3.22, "r²SCAN_gap_with_the_coupling_eV": 3.11, "valence_top_at": "near k = (0.46, 0.5, 0.08)", "conduction_bottom_at": "near k = (0, 0.14, 0.5)", "valence_spin_splitting_meV": 0, "valence_spin_splitting_coefficient_α_eV_Å": 0, "conduction_spin_splitting_meV": 0, "conduction_spin_splitting_coefficient_α_eV_Å": 0}, "structure": {"cell": {"a": 5.026, "b": 5.463, "c": 7.399, "beta": 98.52}, "sites": [["Tl", "2e", 0.2009, 0.25, 0.1125], ["Ag", "2e", 0.8602, 0.25, 0.4396], ["Be", "2e", 0.4486, 0.25, 0.7111], ["F", "2e", 0.3392, 0.25, 0.5031], ["F", "2e", 0.7605, 0.25, 0.7394], ["F", "4f", 0.3472, 0.0178, 0.8009]], "relaxed_in": "r²SCAN", "starting_structure": "a calculated one from the Alexandria database"}, "ground_state": {"method": "r²SCAN", "program": "dft", "energy_above_hull_meV_per_atom": 0, "magnetic_order": "none"}, "notes_on_the_results": {"notes": ["Without the coupling, neither edge is a threefold level that lies clear of the other bands, so no split-off energy is given."]}, "run_times": {"this_property": ["r²SCAN+SOC single point with band energies (14 atoms, 48 k-points, with a search for the band edges over many further k-points): 28 s on 16 vCPUs (Intel Xeon)."]}}